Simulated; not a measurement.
{"formula": "TaNb14Mo", "space_group": "P4/mmm", "property": "orbital make-up of the electronic states", "method": {"name": "r²SCAN, with Löwdin's projections of the states", "program": "our DFT code", "known_error": "In our tests on 61 crystals, our DFT code and VASP agreed within 0.05 eV on a centre and 1 point on a share nine times in ten, but another choice of orbitals often changes a share by 10 to 60% of itself, and typically moves a centre by 0.1 eV, or by 0.3 for an early metal's d and 0.7 for a metal's p."}, "notes": ["Our DFT code projects the states on free atoms' orbitals, made orthogonal by Löwdin's method, and our own script averages over energy, so counts and shares are approximate.", "A shell's centre is the mean energy of the middle 80% of its filled states, over all its element's atoms, and its marks are the means around their 10% and 90% points. Its count includes its share of the bonds, so a formally empty shell has one too.", "Energies are from the Fermi level, and states are counted down to −17 eV. A shell may have gaps between its marks, so its centre is a mean and needn't be a level. Weight in a distant band can pull a mark far out, and the centre too.", "Densities of states are of both spins, and are converged to about 5%, except beside narrow peaks and in dips. Those at the Fermi level are averaged over about 0.1 eV, so beside a steep edge they take in its tail.", "The rest of the states lies in shells that aren't named, such as most elements' outer s, or in no orbital, as between the atoms. Most metals' empty p shells aren't projected on, so their neighbours' counts and shares take in part of that weight.", "These states are calculated without spin–orbit coupling, which would split Ta 5d."], "structure": {"cell": {"a": 6.588, "c": 6.582}, "sites": [["Ta", "1a", 0, 0, 0], ["Nb", "1b", 0, 0, 0.5], ["Nb", "1d", 0.5, 0.5, 0.5], ["Nb", "2e", 0, 0.5, 0.5], ["Nb", "2f", 0, 0.5, 0], ["Nb", "8r", 0.253, 0.253, 0.2474], ["Mo", "1c", 0.5, 0.5, 0]], "relaxed_in": "r²SCAN", "starting_structure": "a calculated one from the Alexandria database"}, "values": {"filled_shells": {"Ta 5d": {"electrons_per_atom": 3.9, "centre_eV": -1.66, "lower_mark_eV": -3.3, "upper_mark_eV": -0.3}, "Nb 4d": {"electrons_per_atom": 4.2, "centre_eV": -1.68, "lower_mark_eV": -3.3, "upper_mark_eV": -0.3}, "Mo 4d": {"electrons_per_atom": 5.3, "centre_eV": -1.86, "lower_mark_eV": -3.3, "upper_mark_eV": -0.5}}, "states_at_the_fermi_level_per_eV_per_atom": 1.31, "mean_states_per_eV_per_atom_in_ranges_from_the_fermi_level": {"−1.5 to 0 eV": 1.45, "−0.3 to 0 eV": 1.63, "0 to 0.3 eV": 1.14, "0 to 1.5 eV": 0.62}, "shares_at_the_fermi_level_percent": {"Nb 4d": 76, "Ta 5d": 6, "Mo 4d": 4, "the rest": 14}, "states_at_the_fermi_level_per_eV_per_atom_of_its_element": {"Ta 5d": 1.23, "Nb 4d": 1.15, "Mo 4d": 0.86}}, "ground_state": {"method": "r²SCAN", "program": "our DFT code", "energy_above_hull_meV_per_atom": 12, "magnetic_order": "none"}, "notes_on_the_results": {"notes": ["Within 1.5 eV of the Fermi level the density of states, per eV and atom and averaged over about 0.1 eV, is highest (1.89) at the lower end of that range. Within 1.5 eV of the Fermi level it is lowest (0.38) at +1.00 eV."]}, "run_times": {"this_property": ["Our DFT code, r²SCAN single point with density of states (16 atoms, 6×6×6 k-mesh, 10×10×10 k-mesh for the density of states): 44 s on 16 vCPUs (AMD EPYC)."]}}